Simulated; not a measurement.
{"formula": "ZnBr2", "space_group": "I4_1/acd", "property": "point defect", "of": {"defect": "interstitial Cu"}, "method": {"name": "HSE06 supercell at one k-point, with the atoms held where r²SCAN+rVV10 left them after a search in PBEsol, and corrected for its size", "program": "VASP 6.6.1, with our DFT code for the band gap and the permittivities, and pydefect 0.10.1 for the correction", "known_error": "Twelve levels of V to Ni in five semiconductors, none an oxide or halide, lay 0.2 eV too near the valence band on average and up to 0.75."}, "notes": ["Charges from +3 to −1 were calculated, in a supercell of 48 atoms whose images lie 11.2 Å apart. There, at one mean-value k-point, away from Γ, VASP relaxed 18 defect structures with PBEsol, and then, with r²SCAN+rVV10, the best at each charge that the defect held. A relaxation stops, often at its first step in the second functional, once it is predicted to gain under 4 meV more in the first or 8 meV in the second, and that gain is counted. One that runs out of steps may have up to 50 meV left. The size correction (after Kumagai and Oba) uses a static permittivity of 4.9 to 5.4 by axis.", "VASP then ran HSE06 on five of the defect's structures and on the perfect cell, with the atoms held. Those are the states that were stable in r²SCAN or might become so, with any other spin that lay lowest in PBEsol but that neither of the two could hold, and the hybrid hasn't tested any other charge. The valence-band top is the perfect cell's highest level, moved by r²SCAN's step from its k-point to the true top, and the gap of 4.5 eV is HSE06's by our DFT code.", "Only its likeliest places were calculated, so a lower one may have been missed. Only the nearest neighbours are listed, so longer bonds may be left out.", "The remaining notes are on the crystal's structure and ground state.", "The gap of a halide in r²SCAN+rVV10 is typically 25 to 35% too narrow, by our tests."], "caution": "Some of these results are doubtful; see the notes after them.", "structure": {"origin_choice": 2, "cell": {"a": 11.204, "c": 21.837}, "sites": [["Zn", "32g", 0.1159, 0.1244, 0.3128], ["Br", "16d", 0, 0.25, 0.0042], ["Br", "16e", 0.2429, 0, 0.25], ["Br", "32g", 0.0082, -0.0015, 0.8755]], "relaxed_in": "r²SCAN+rVV10", "starting_structure": "a measured one from the Crystallography Open Database"}, "values": {"host_band_gap_eV": 4.51, "stable_charges": [1, -1], "transition_levels": [{"charges": "+1/-1", "above_valence_band_eV": 3.6, "below_conduction_band_eV": 0.92}]}, "ground_state": {"method": "r²SCAN+rVV10", "program": "our DFT code", "energy_above_hull_meV_per_atom": 0, "magnetic_order": "none"}, "notes_on_the_results": {"notes": ["As the Fermi level rises through the gap, the defect's charge goes from +1 to −1. (+1/−1) lies 3.60 eV above the valence-band top and 0.92 eV below the conduction-band bottom. It takes more than one electron at once (negative U), and there the charge 0 lies 0.44 eV higher.", "Counting from the valence-band top, the study from r²SCAN+rVV10's energies, in the same gap, has (+1/−1) at 3.39 eV.", "At a charge of +1, it has 4 Br at 2.38 to 2.53 Å. At a charge of −1, it has 2 Zn at 2.36 Å and 3 Br at 2.39 to 2.61 Å, and one Zn atom has moved 2.1 Å off its site.", "Where Cu has a partly filled d or f shell, its levels are less sure, since its structures and spins come from semilocal functionals, and a hybrid too can misplace such a shell. At a charge of −1, besides the usual starting structures, one of the structures began with this Cu in the void that it takes at a charge of +1, and one in another void that was used for the positive charges. In r²SCAN+rVV10 the best structure at −1 came from such a starting structure. Each new best structure was then relaxed at the charges beside its own too, and gave nothing clearly lower there. At −1, r²SCAN+rVV10 relaxed more than one structure, and the first was kept unless another lay over 0.05 eV lower, both with and without the size correction. At −1 the hybrid was also run on a structure that r²SCAN+rVV10 puts close to its best, and took the lower by its own energies, which needn't be r²SCAN+rVV10's choice.", "HSE06 often makes so wide a gap too narrow, by a few tenths of an eV or, in the widest, by over 2 eV, so levels may lie further from one edge or both than is given, and one just inside the true gap may be missed.", "Another form of this crystal is 1 meV per atom lower, so this one may be unstable to a distortion that this supercell can't hold."]}, "run_times": {"this_property": ["Our DFT code, r²SCAN single point (48 atoms, 2×2×2 k-mesh): 24 s on 4 vCPUs (AMD EPYC).", "Our DFT code, r²SCAN single point (48 atoms, 32 k-points): 14 s on 16 vCPUs (AMD EPYC).", "Our DFT code, r²SCAN single point with band energies, 3 runs (48 atoms): from 7 s (2×2×2 k-mesh, bands at 3 k-points) to 24 s (2×2×2 k-mesh, bands at 20 k-points) on 16 vCPUs (AMD EPYC), summing to 40 s.", "Our DFT code, HSE06 single point (48 atoms, 9 k-points): 2.9 min on 32 vCPUs (Intel Xeon).", "Our DFT code, r²SCAN DFPT Γ-point phonons, permittivity and Born charges with their ground state (48 atoms, 2×2×2 k-mesh, further k-points of its own for the field's response): 82 s on 16 vCPUs (AMD EPYC).", "pydefect, finite-size charge corrections, 32 runs: 1 to 4 s each on 4 vCPUs, summing to 70 s.", "Its runs, timed or not, include those on the perfect crystal, and the semilocal search for the defect's structures."]}}